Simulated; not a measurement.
{"formula": "C14H8S4", "space_group": "Cc", "property": "refractive index and optical absorption", "method": {"name": "r²SCAN+rVV10 by independent particles, moved to HSE06's gap, without excitons, local fields, phonons or spin–orbit coupling", "program": "dft", "known_error": "In our tests on three crystals of molecules or rare-gas atoms the refractive index was 6 to 9% too high, partly because their relaxed cells are denser than the measured ones."}, "notes": ["Local fields, which are strong in a molecule or a molecular ion, would lower the index most along its bonds, and can halve the birefringence.", "The onsets rest on HSE06's gap, which is too narrow in such crystals, and leave out excitons, which lower a real edge and so take back much of that error, or reverse it. In our two tests, that gap lay 0.3 and 0.4 eV above the measured edge of absorption.", "Coordinates of k are in the reciprocal axes of the conventional cell.", "The remaining notes are on the crystal's structure and ground state.", "In a crystal of molecules, the gap in r²SCAN+rVV10 was typically 35 to 45% narrower than by G₀W₀ in our tests."], "structure": {"cell": {"a": 15.15, "b": 11.358, "c": 7.718, "beta": 112.62}, "sites": [["C", "4a", 0, 0.0125, 0], ["C", "4a", 0.0096, 0.4248, 0.5341], ["C", "4a", 0.0263, 0.3132, 0.6181], ["C", "4a", 0.0313, 0.2395, 0.1539], ["C", "4a", 0.0898, 0.0647, 0.0547], ["C", "4a", 0.1054, 0.1774, 0.1313], ["C", "4a", 0.1823, 0.3693, 0.5737], ["C", "4a", 0.268, 0.366, 0.5576], ["C", "4a", 0.3487, 0.0802, 0.0201], ["C", "4a", 0.3652, 0.1909, 0.1037], ["C", "4a", 0.4209, 0.0215, 0.9859], ["C", "4a", 0.426, 0.4264, 0.5245], ["C", "4a", 0.4418, 0.3126, 0.6009], ["C", "4a", 0.4542, 0.2443, 0.1547], ["H", "4a", 0.0437, 0.3271, 0.2142], ["H", "4a", 0.1473, 0.0155, 0.038], ["H", "4a", 0.1753, 0.2181, 0.1755], ["H", "4a", 0.2792, 0.0387, 0.9793], ["H", "4a", 0.3087, 0.2376, 0.1283], ["H", "4a", 0.408, 0.0642, 0.4193], ["H", "4a", 0.4673, 0.33, 0.2214], ["H", "4a", 0.4881, 0.4247, 0.9405], ["S", "4a", 0.1063, 0.4917, 0.5025], ["S", "4a", 0.1414, 0.2557, 0.6781], ["S", "4a", 0.3116, 0.4847, 0.4681], ["S", "4a", 0.3447, 0.2441, 0.6284]], "relaxed_in": "r²SCAN+rVV10", "starting_structure": "a measured one from the Crystallography Open Database"}, "values": {"refractive_index_at_long_wavelengths": 2.02, "electronic_permittivity": 4.09, "refractive_index_at_589_nm": 2.14, "refractive_index_at_589_nm_by_polarisation": {"perpendicular to the ab plane": 1.74, "along b": 2.05, "along a": 2.54}, "birefringence_at_long_wavelengths": 0.644, "birefringence_at_589_nm": 0.797, "abbe_number": 9.4, "onset_of_direct_absorption_at_1_per_μm_eV": 2.84, "onset_above_band_gap_eV": 0.01, "onset_of_direct_absorption_at_10_per_μm_eV": 3.31, "direct_absorption_at_589_nm_per_μm": 0, "efficiency_of_an_ideal_solar_cell_0.5_μm_thick_by_direct_absorption_percent": 5.9}, "ground_state": {"method": "r²SCAN+rVV10", "program": "dft", "energy_above_hull_meV_per_atom": 199, "magnetic_order": "none"}, "notes_on_the_results": {"notes": ["Every transition is moved up by 0.78 eV, which makes the least direct gap 2.84 eV, as in HSE06. That is also its band gap, to within 0.02 eV.", "The transition across r²SCAN+rVV10's least direct gap, at a point near k = (0.14, 0.57, 0.09), is weak: its Kane energy 2|p|²/m is 0.05 eV, as a mean over polarisations. The first transition at that point whose mean Kane energy is 1 eV or more lies 2.41 eV higher.", "Some polarisation reaches 1 per μm at 2.84 eV, and at 2.92 eV all of them do, a spread of 0.08 eV. The first polarisation lies at 21° from c and the last along b, 90° apart.", "Up to 10 eV, the mean ε₂, smoothed by 0.1 eV, has 7 peaks, of which the lowest in energy and the most prominent are 0.77 at 3.0 eV, 3.2 at 3.7 eV, 3.2 at 4.2 eV and 7.4 at 5.5 eV.", "Sunlight (AM1.5G) offers 2.9 mA/cm² above the band gap of 2.83 eV, of which a film 500 nm thick on a mirror, with no reflection at its front, absorbs 2.6. With only the radiative loss of a perfect absorber with that gap, a film's efficiency would be 5.9%.", "The remaining notes are on the crystal's structure and ground state.", "Its volume ends 6% smaller than in the measured structure from which it began. The calculation leaves out thermal and zero-point expansion."]}, "run_times": {"this_property": ["HSE06 single point with band energies (52 atoms, 18 k-points, bands at 7 k-points): 82 s on 32 vCPUs (Intel Xeon).", "r²SCAN+rVV10 single point with independent-particle optics (52 atoms, 30 k-points, 15-point k-mesh for the optics, 227 bands, k·p interpolation between the k-points): 57 s on 16 vCPUs (Intel Xeon).", "r²SCAN+rVV10 single point with independent-particle optics (52 atoms, 30 k-points, 1 k-point for the optics, 70 empty bands): 24 s on 16 vCPUs (AMD EPYC).", "Together these used 65 vCPU-minutes."]}}